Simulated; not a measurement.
{"material": "amorphous Hf₇₆Sc₁₄Ta₁₀ oxide", "nominal_atomic_percent": {"Hf": 25.5, "O": 66.44, "Sc": 4.7, "Ta": 3.36}, "how_its_cells_were_made": "The learned potential PET-MAD-S 1.6 cooled 6 melts of about 100 atoms (starting temperature 4100 to 4500 K) at 89 to 98 K/ps, with its pressure corrected to DFT's, to 45% of their starting temperature, and then to 300 K in a few ps. VASP, in r²SCAN+rVV10 without spin, then relaxed each glass's atoms and volume at 0 K. Springs kept the hot anions from pairing. So fast a quench leaves more disorder than a real glass has, and the composition may really crystallise or unmix.", "cell": "Number 4 of 6. One cell's values scatter about the glass's.", "atoms_in_the_cell": {"Hf": 25, "O": 65, "Sc": 5, "Ta": 3}, "structure": {"method": "A learned potential's quench, last relaxed in r²SCAN+rVV10 by our DFT code.", "cubic_cell_side_angstrom": 10.823, "positions_angstrom": {"Hf": [[4.41, 9.48, 8.61], [7.99, 7.88, 7.92], [6.8, 10.79, 6.47], [8.4, 2.94, 8.43], [1.0, 4.03, 6.32], [1.04, 1.08, 5.07], [8.14, 5.51, 10.68], [6.76, 1.61, 2.95], [4.12, 10.54, 4.01], [1.14, 9.76, 2.58], [3.79, 1.8, 6.96], [6.04, 7.47, 5.12], [10.13, 3.94, 3.09], [2.6, 2.18, 1.88], [1.58, 0.15, 9.73], [4.38, 4.65, 4.33], [3.26, 6.52, 10.15], [2.67, 3.26, 9.67], [0.98, 8.4, 7.76], [5.71, 3.2, 10.38], [1.61, 6.64, 4.63], [8.95, 9.53, 3.83], [0.05, 5.31, 9.27], [4.79, 0.03, 0.85], [8.91, 5.25, 6.27]], "O": [[10.8, 2.85, 4.79], [10.17, 8.74, 2.32], [2.16, 2.48, 6.01], [1.65, 4.31, 8.22], [7.82, 9.94, 8.39], [0.02, 5.76, 5.76], [0.88, 3.28, 2.1], [5.87, 9.84, 10.13], [8.11, 0.19, 3.0], [0.93, 9.95, 0.6], [5.89, 9.42, 1.88], [1.59, 4.79, 10.67], [3.25, 6.17, 3.37], [3.36, 3.8, 2.64], [8.29, 2.92, 2.9], [9.31, 6.24, 8.13], [6.92, 4.48, 9.19], [10.05, 3.85, 7.43], [8.23, 1.33, 7.03], [9.38, 1.15, 9.21], [5.06, 0.31, 7.53], [6.54, 1.29, 0.91], [6.16, 8.81, 6.84], [0.32, 0.41, 6.82], [7.61, 8.14, 4.16], [2.38, 7.05, 1.03], [4.59, 1.2, 2.63], [8.3, 9.34, 0.31], [9.0, 4.94, 1.69], [8.56, 5.09, 4.25], [1.75, 7.92, 6.1], [6.67, 4.3, 0.95], [4.75, 3.21, 5.88], [7.51, 3.86, 6.77], [3.46, 10.37, 10.25], [5.88, 6.02, 3.54], [5.94, 0.49, 4.72], [8.6, 10.12, 5.8], [0.48, 5.65, 3.18], [9.8, 8.64, 7.29], [1.97, 0.83, 3.21], [7.36, 6.76, 1.49], [2.41, 1.6, 8.48], [10.76, 9.82, 9.13], [0.01, 10.38, 4.2], [4.14, 4.72, 10.29], [4.17, 7.56, 8.71], [4.51, 3.12, 8.47], [4.07, 2.14, 0.26], [5.03, 5.83, 5.94], [7.25, 7.26, 9.71], [6.84, 1.91, 9.31], [3.05, 0.26, 5.55], [6.0, 3.54, 3.5], [4.84, 7.41, 0.49], [7.46, 6.63, 6.46], [4.63, 8.63, 4.25], [9.41, 4.05, 9.95], [3.36, 9.88, 2.08], [1.62, 1.87, 0.05], [9.93, 6.65, 10.6], [2.41, 9.72, 8.19], [2.51, 4.98, 5.39], [1.98, 8.3, 3.47], [1.4, 6.96, 9.05]], "Sc": [[3.81, 7.83, 2.34], [7.7, 0.27, 10.17], [10.17, 8.6, 0.31], [5.67, 4.47, 7.27], [1.94, 5.21, 1.91]], "Ta": [[7.28, 4.86, 2.78], [6.62, 8.22, 0.59], [9.55, 10.7, 7.63]]}}, "density": {"method": "The volume that VASP's r²SCAN+rVV10 gave after the learned potential's quench.", "known_error": "It was 4% from the measured density (root mean square) in 45 oxide glasses and dense films.", "g_per_cm3": 8.21}, "thermal_conductivity": {"method": "Calculated by the harmonic theory of Allen and Feldman, in r²SCAN+rVV10 without spin, by our plane-wave PAW DFT code. That relaxed the cell's atoms again at its volume, to 0.003 eV/Å, and found its force constants by perturbation theory, at 500 eV and Γ. They were interpolated to 4×4×4 wavevectors, with the long-ranged forces of the Born charges. A mode's diffusivity sums its couplings to the others by the heat flux, and we gave that sum's delta function a Gaussian's standard deviation of 1.2 meV, which is four spacings of the lower half of the modes. The modes have Bose–Einstein statistics, and the structure is frozen at every temperature. Anharmonicity, the long free paths of sound waves, any electrons' heat and a film's interfaces are left out.", "known_error": "It usually reads low, and it failed its check on films. For about 55 bulk oxide glasses at room temperature, it gave a median 0.8 of the measured value, and 0.65 to 1.1 for eight in ten. About a quarter of those were measured as diffusivities, which we multiplied by our own heat capacities. For 19 oxide and nitride films the median was 0.8 too, but that range was 0.5 to 1.6, and it predicted the changes between one laboratory's films no better than assuming none. In–Zn and In–Ga–Zn oxides read 0.45 to 0.75, and no oxide of Hf or Zr could be checked. Other temperatures are nearly unchecked, and the cold values can be much lower still, as Si₃N₄'s was at 100 K.", "at_300_k_w_per_m_k": 0.781, "along_x_y_and_z_at_300_k_w_per_m_k": [0.832, 0.762, 0.748], "by_temperature_w_per_m_k": {"100 K": 0.384, "150 K": 0.529, "200 K": 0.64, "250 K": 0.722, "300 K": 0.781, "400 K": 0.855, "500 K": 0.896, "600 K": 0.921}}, "dielectric_response": {"method": "Perturbation theory in r²SCAN+rVV10 by our DFT code, on a shifted 2×2×2 mesh, with the ions' part from the harmonic modes at Γ. One soft mode can dominate that part in a cell.", "known_error": "These weren't themselves checked against measurements. In 356 oxide cells both constants were a median 2% above those of a method in VASP, whose static constant erred by about 25% against measured oxides. That one was 1.6 to 1.8 times too high for five of nine films with much La or Zr, and only 0.4 to 0.6 of the four highest measured constants, those of Nb₂O₅, SrTa₂O₆, LaLuO₃ and a bismuth borate.", "electronic_dielectric_constant": 4.2, "static_dielectric_constant": 16.7, "mean_born_charges_e": {"Hf": 4.95, "O": -2.46, "Sc": 3.7, "Ta": 5.84}}, "run_times": ["r²SCAN+rVV10 relaxation, perturbation theory with a field and Allen–Feldman sums in our DFT code (98 atoms): 780 s on 16 vCPUs (AMD EPYC)."]}